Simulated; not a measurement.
{"kind": "a ferroelectric domain wall's energy and its barrier to moving", "material": "Hf₀.₅Zr₀.₅O₂ (ordered, in planes that alternate along a)", "phase": "the polar orthorhombic phase (Pca2₁), with its long axis a, its polar and spacer layers of oxygen stacked along b, and its polar axis c. Its non-polar parent is taken as the cubic fluorite", "condition": "on its own relaxed lattice", "wall": "head-to-tail 90° wall on (011), a twin that exchanges b and c, by the operation (a,c,b)", "domains": "B is A under the operation (a,c,b) about a cation's site of the cubic fluorite. The tetragonal pattern is the oxygen columns' alternating shift along a.", "route": "As the wall moves, each oxygen stays within its own tetrahedron of cations.", "method": "Plane-wave PAW DFT at 0 K, with no applied field and no zero-point energy, in our DFT code, whose builds are named with the runs below. The main method is r²SCAN+rVV10, on whose forces the structures were relaxed. The periodic cell has 180 sites and two walls, and is 54 Å long. Its first two vectors are the single domain's, and its third was free. The two domains were joined at a plane and relaxed, from 1 start. The learned potential PET-MAD then relaxed 15 shaken or shifted copies of one wall, and found no other low form that passed our tests. The step is a climbing elastic band of 7 images, on which one wall moves by 3.57 Å to its next like place, everywhere at once. PET-MAD relaxed 6 starting paths, and DFT 1 of them, with steps that the potential proposed. For those starts and steps, a rough term for long-range electric fields was added to the potential. All that was done again in r²SCAN and PBEsol, each from its own relaxed crystal. The values in LDA and HSE06 are single points on the main method's structures, stretched to each one's own lattice, which tend to agree better than separate relaxations would. Our DFT code's energies are on a 3×4×1 k-mesh through Γ, where the relaxations had it shifted, at a cutoff of 540 eV (510 in HSE06). Its search for lower electronic states was on for each of those points, which were closed shells, without spin. A real wall moves far more easily, by small nuclei and with the help of heat.", "numerical_checks": "In a few early wurtzites and PbTiO₃, VASP's wall energies and barriers on the same structures lay within 3% of these. In 19 walls a search three times as wide changed no energy by over 0.1%, and lowered no barrier by over 3.4 mJ/m² (7%). In short cells of 17 wurtzites and PbTiO₃ the RPA's wall energies lay 3 to 14% over r²SCAN's, and its barriers within 9%. In AgI, CuI and CuBr its energies were 25 to 290% higher, and its barriers up to 41%. In nine fluorites its energies lay within 3%, but for the Pbca wall's, which were about 10 mJ/m² (35 to 71%) lower, and its barriers were up to 54% higher. In longer cells GaN's values moved by under 1%, and the energy and barrier of PbTiO₃'s 90° wall by 1.5 and 11%.", "series": ["Domain walls in Hf₀.₅Zr₀.₅O₂ (ordered, in planes that alternate along a), on its own relaxed lattice, changing the wall", "The head-to-tail 90° wall on (011), a twin that exchanges b and c, by the operation (a,c,b), moving so that each oxygen stays within its own tetrahedron of cations, in crystals of the fluorite family on their own lattices, changing the crystal"], "lab_check": "No measured wall energy, barrier or binding energy was found for HfO₂ or ZrO₂, so these values are unchecked. Of the first twelve 180° walls calculated in Hf₀.₅Zr₀.₅O₂, the main method's lowest is the one that is locally Pbca, which is the one that has been imaged (PMC8814215). That is a weak test, since earlier calculations agree. A preprint's line scans find more La at two of HfO₂'s walls than in the domains (arXiv:2603.15041), and our mark, set beforehand, was that La paired with a vacancy binds by over 0.05 eV at more than half of the walls. It does so at four of the six that were calculated, one of them by only 0.07 eV, and the other two give no binding, since the vacancy hops. That too is weak, as it tests only a sign, and our rule for telling a hop was settled after those runs.", "wall_energy_mJ_per_m2": {"r²SCAN+rVV10": 291.0, "r²SCAN": 264.7, "PBEsol": 268.1, "LDA": 296.4, "HSE06": 259.1}, "barrier_to_one_step_mJ_per_m2": {"r²SCAN+rVV10": 14.4, "r²SCAN": 12.0, "PBEsol": 15.3, "LDA": 19.5, "HSE06": 8.7}, "agreement": "The methods agree on the sign of the wall's energy, and span 13% of the largest value. The methods agree on the sign of the barrier, and span 55% of the largest value.", "frame": "The wall lies in the xy plane, with the domain A above it and B below, and a step moves it upwards, so that B grows. From the non-polar parent, A's cations are shifted against its anions towards +x, and B's towards −x, and at a 90° wall both towards +z as well. A row is a line of atoms along x.", "in_r²SCAN+rVV10": {"single_domain": {"lattice_Å": {"a": 5.251, "b": 5.039, "c": 5.063}, "change_of_polarisation_as_the_wall_passes_by_Berry_phases_µC_per_cm2": 76.5}, "expansion_across_the_wall_pm": 10, "offset_of_A's_cation_lattice_from_B's_along_x_and_y_pm": [32, -1], "rows_across_the_wall": {"columns": "element, height above the wall (Å), shift along x (Å) from the middle of its four cations in the cubic parent", "rows": ["O -8.6 0.403", "O -8.6 0.008", "O -6.9 0.383", "O -6.9 0.011", "O -5.1 0.381", "O -5.1 0.008", "O -3.3 0.322", "O -3.3 0.027", "O -1.5 0.239", "O -1.5 -0.019", "O 0.3 -0.085", "O 0.3 0.023", "O 2.1 -0.279", "O 2.1 0.001", "O 3.9 -0.350", "O 3.9 -0.002", "O 5.6 -0.390", "O 5.6 -0.006", "O 7.4 -0.385", "O 7.4 -0.007"]}, "bonds_and_charges": {"about": "An ion's neighbours are the counter-ions within 1.27 times the mean of its three shortest bonds.", "in_a_domain": {"Hf": {"ions_by_number_of_neighbours": {"7": 2}, "shortest_mean_longest_bond_Å": [2.029, 2.144, 2.23], "least_and_most_Bader_charge": [2.73, 2.73]}, "O": {"least_and_most_Bader_charge": [-1.36, -1.34]}, "Zr": {"ions_by_number_of_neighbours": {"7": 2}, "shortest_mean_longest_bond_Å": [2.036, 2.159, 2.252], "least_and_most_Bader_charge": [2.69, 2.69]}}, "within_2.9_Å_of_the_wall": {"Hf": {"ions_by_number_of_neighbours": {"7": 4}, "shortest_mean_longest_bond_Å": [2.016, 2.15, 2.351], "least_and_most_Bader_charge": [2.72, 2.73]}, "O": {"least_and_most_Bader_charge": [-1.38, -1.32]}, "Zr": {"ions_by_number_of_neighbours": {"6": 1, "7": 1}, "shortest_mean_longest_bond_Å": [2.016, 2.161, 2.357], "least_and_most_Bader_charge": [2.68, 2.7]}}, "the_same_at_the_top_of_the_step": {"Zr": {"ions_by_number_of_neighbours": {"7": 4}, "shortest_mean_longest_bond_Å": [2.027, 2.177, 2.506], "least_and_most_Bader_charge": [2.69, 2.7]}, "O": {"least_and_most_Bader_charge": [-1.38, -1.33]}, "Hf": {"ions_by_number_of_neighbours": {"6": 1, "7": 1}, "shortest_mean_longest_bond_Å": [2.014, 2.132, 2.309], "least_and_most_Bader_charge": [2.73, 2.74]}}}, "step": {"wall's_area_in_the_cell_Å2": 37.5, "images'_energies_meV": [0, 5, 15, 26, 34, 31, 17, 6, 0], "share_of_the_step's_dipole_by_formal_charges": [0.0, 0.1, 0.23, 0.35, 0.5, 0.63, 0.77, 0.89, 1.0], "furthest_move": "O, by 0.56 Å", "order": "The cell's 3 moving rows go together.", "field_that_would_tilt_every_image_below_the_start_to_first_order_MV_per_cm": 1.2}}, "in_r²SCAN": {"lattice_Å": {"a": 5.266, "b": 5.051, "c": 5.078}, "change_of_polarisation_as_the_wall_passes_by_Berry_phases_µC_per_cm2": 73.6}, "in_PBEsol": {"lattice_Å": {"a": 5.242, "b": 5.034, "c": 5.056}, "change_of_polarisation_as_the_wall_passes_by_Berry_phases_µC_per_cm2": 77.2}, "band_edges": {"about": "On the k-mesh, with the potentials lined up in the middles of the domains. The twins' steps in the potential leave a field in each domain, which moves the edges too.", "r²SCAN+rVV10": {"gap_of_a_single_domain_eV": 4.595, "gap_of_the_cell_with_walls_eV": 4.53, "shifts_of_its_valence_and_conduction_edges_eV": [0.05, -0.01], "rise_of_an_electron's_potential_energy_from_B_to_A_eV": 0.2}, "HSE06": {"gap_of_a_single_domain_eV": 5.721, "gap_of_the_cell_with_walls_eV": 5.657, "shifts_of_its_valence_and_conduction_edges_eV": [0.06, -0.01], "rise_of_an_electron's_potential_energy_from_B_to_A_eV": 0.21}}, "structure_in_r²SCAN+rVV10": {"about": "The atoms within 5.5 Å of the plane where the domains were joined, in Å.", "cell": [[7.143, 0.0, 0.0], [0.0, 5.251, 0.0], [3.588, -0.011, 53.77]], "atoms": ["Hf 3.205 0.160 -4.446", "Hf -0.505 -0.147 -4.576", "O 1.999 1.915 -4.657", "O 5.037 1.418 -4.390", "O 1.489 4.533 -5.081", "O 4.800 4.058 -4.660", "Zr 1.402 2.514 -2.683", "Zr 4.875 2.749 -2.755", "O 3.265 1.174 -2.583", "O 0.084 0.757 -2.873", "O 3.088 3.824 -2.858", "O -0.330 3.374 -3.327", "Hf -0.343 0.145 -0.861", "Hf 3.053 -0.145 -0.963", "O 5.459 1.828 -1.037", "O 1.390 1.477 -0.875", "O 5.064 4.433 -1.284", "O 1.270 4.119 -1.190", "Zr 5.125 2.704 0.871", "Zr 1.520 2.500 0.940", "O 6.800 1.111 0.997", "O 3.192 0.845 0.800", "O 6.944 3.734 0.781", "O 3.264 3.400 0.305", "Hf 3.374 0.169 2.776", "Hf 6.988 -0.187 2.633", "O 1.528 1.452 2.747", "O 4.689 1.851 2.644", "O 1.738 4.111 2.500", "O 5.040 4.455 2.181", "Zr 1.695 2.780 4.434", "Zr 5.182 2.464 4.580", "O 3.284 1.194 4.631", "O 6.450 0.704 4.372", "O 3.543 3.823 4.362", "O 6.886 3.334 3.880"]}, "run_times": ["r²SCAN+rVV10 relaxation of the unit cell in our DFT code, with starts or steps proposed by the learned potential PET-MAD, and its Berry phases (12 atoms): 67 s on 8 vCPUs (AMD EPYC).", "r²SCAN+rVV10 relaxations and elastic bands of a clean wall in our DFT code, with starts or steps proposed by the learned potential PET-MAD and a rough term for long-range fields (180 atoms): 9,218 s on 16 vCPUs (Intel Xeon).", "r²SCAN+rVV10 single points in our DFT code, with a search for lower electronic states (180 atoms): 3,431 s on 16 vCPUs (Intel Xeon).", "LDA relaxation of the unit cell in our DFT code, with starts or steps proposed by the learned potential PET-MAD, and its Berry phases (12 atoms): 161 s on 8 vCPUs (Intel Xeon).", "LDA single points in our DFT code, with a search for lower electronic states (180 atoms): 1,086 s on 16 vCPUs (Intel Xeon).", "HSE06 relaxation of the unit cell in our DFT code, with starts or steps proposed by the learned potential PET-MAD (12 atoms): 289 s on 8 vCPUs (Intel Xeon).", "HSE06 single points in our DFT code, with a search for lower electronic states (180 atoms): 200 s on one H100.", "r²SCAN relaxation of the unit cell in our DFT code, with starts or steps proposed by the learned potential PET-MAD, and its Berry phases (12 atoms): 382 s on 8 vCPUs (Intel Xeon).", "r²SCAN relaxations and elastic bands of a clean wall in our DFT code, with starts or steps proposed by the learned potential PET-MAD and a rough term for long-range fields (180 atoms): 8,490 s on 16 vCPUs (Intel Xeon).", "r²SCAN single points in our DFT code, with a search for lower electronic states (180 atoms): 1,512 s on 16 vCPUs (AMD EPYC).", "PBEsol relaxation of the unit cell in our DFT code, with starts or steps proposed by the learned potential PET-MAD, and its Berry phases (12 atoms): 91 s on 8 vCPUs (AMD EPYC).", "PBEsol relaxations and elastic bands of a clean wall in our DFT code, with starts or steps proposed by the learned potential PET-MAD and a rough term for long-range fields (180 atoms): 4,068 s on 16 vCPUs (AMD EPYC).", "PBEsol single points in our DFT code, with a search for lower electronic states (180 atoms): 1,185 s on 16 vCPUs (Intel Xeon)."]}